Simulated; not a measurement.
{"formula": "Sc3Au4Zn2Ga2", "space_group": "P-3m1", "property": "Bader charges", "method": {"name": "r²SCAN, with Bader's analysis of the density", "program": "our DFT code", "known_error": "In our tests on over 100 crystals, our DFT code's and VASP's mean charges of an element differed by 0.01 e in the median, and by about 0.3 e at most, in perchlorates, where our DFT code's match a calculation with all the electrons."}, "notes": ["Sites are numbered by element in the order of the structure's list, and are given only where an element's atoms differ by 0.05 e or more.", "A Bader charge is not an oxidation state: in a salt it's usually smaller, and in an alloy it also counts how the atoms share the space.", "Our own script averages the atoms' charges, and gives any maximum of the density on a bond between two like atoms of a non-metal or metalloid to those atoms.", "Electrons between the atoms, as in an electride, count as an atom's unless the density has a maximum there.", "The values leave out spin–orbit coupling."], "values": {"mean_charges_e": {"Sc": 1.65, "Au": -1.4, "Zn": 0.29, "Ga": 0.05}, "charges_of_unlike_sites_e": {"Au1": -1.48, "Au2": -1.33}, "mean_basin_volumes_Å3": {"Sc": 11.4, "Au": 26.8, "Zn": 16.2, "Ga": 15.9}}, "structure": {"cell": {"a": 4.42, "c": 12.153}, "sites": [["Sc", "1a", 0, 0, 0], ["Sc", "2c", 0, 0, 0.2721], ["Au", "2d", "1/3", "2/3", 0.1235], ["Au", "2d", "1/3", "2/3", 0.6326], ["Zn", "2d", "1/3", "2/3", 0.4235], ["Ga", "2d", "1/3", "2/3", 0.8633]], "relaxed_in": "r²SCAN", "starting_structure": "a calculated one from the Alexandria database"}, "ground_state": {"method": "r²SCAN", "program": "our DFT code", "energy_above_hull_meV_per_atom": 59, "magnetic_order": "none"}, "run_times": {"this_property": ["Our DFT code, r²SCAN single point with Bader charges (11 atoms, 484 k-points): 55 s on 4 vCPUs (Intel Xeon)."]}}